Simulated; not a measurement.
{"formula": "Ga2GeSe", "space_group": "I-42d", "property": "point defect", "of": {"defect": "Mg on Ga's site"}, "method": {"name": "DD-RSH-CAM supercell at one k-point, with the atoms held where r²SCAN left them after a search in PBEsol, and corrected for its size", "program": "VASP 6.6.1, with our DFT code for the band gap and the permittivities, and pydefect 0.10.1 for the correction", "known_error": "Four deep acceptors' levels were 0.4 to 1.2 eV deeper than measured."}, "notes": ["Charges from +1 to −1 were calculated, in a supercell of 48 atoms whose images lie 10.7 Å apart. There, at one mean-value k-point, away from Γ, VASP relaxed seven defect structures with PBEsol, and then, with r²SCAN, the best at each charge that the defect held. A relaxation stops, often at its first step in the second functional, once it is predicted to gain under 4 meV more in the first or 8 meV in the second, and that gain is counted. One that runs out of steps may have up to 50 meV left. The size correction (after Kumagai and Oba) uses a static permittivity of 15.5 to 16.4 by axis.", "Only the nearest neighbours are listed, so longer bonds may be left out."], "caution": "Some of these results are doubtful; see the notes after them.", "structure": {"cell": {"a": 5.728, "c": 11.579}, "sites": [["Ga", "8d", 0.2283, 0.25, 0.125], ["Ge", "4a", 0, 0, 0], ["Se", "4b", 0, 0, 0.5]], "relaxed_in": "r²SCAN", "starting_structure": "a calculated one from the Alexandria database"}, "values": {"host_band_gap_eV": 1.33, "stable_charges": [0, -1], "further_charges_may_be_stable": true, "transition_levels": [{"charges": "0/-1", "above_valence_band_eV": 0.51, "below_conduction_band_eV": 0.83}]}, "ground_state": {"method": "r²SCAN", "program": "our DFT code", "energy_above_hull_meV_per_atom": 0, "magnetic_order": "none"}, "notes_on_the_results": {"notes": ["VASP then ran DD-RSH-CAM on three of the defect's structures and on the perfect cell, with the atoms held. Those are the states that were stable in r²SCAN or might become so, and the hybrid hasn't tested any other charge. The valence-band top is the perfect cell's highest level, moved by r²SCAN's step from its k-point to the true top, and the gap of 1.3 eV is DD-RSH-CAM's by our DFT code. DD-RSH-CAM's share of exact exchange falls from 100% at short range to 8% at long range, which is the inverse of the crystal's electronic permittivity, and is half way between at 0.4 Å.", "A carrier is widely spread in the hybrid. In so small a cell its exchange with itself and the size correction then make its level too deep, so that isn't settled.", "A charge of +1 isn't counted, since its last carriers are probably the band's own, which only so small a cell holds near the defect.", "As the Fermi level rises through the gap, the defect's charge seems to go from +1 to 0, then −1. (+1/0) isn't settled, and came out 0.09 eV above the valence-band top and 1.24 eV below the conduction-band bottom. (0/−1) lies 0.51 eV above the valence-band top and 0.83 eV below the conduction-band bottom.", "Counting from the valence-band top, the study from r²SCAN's energies, in HSE06's gap of 1.2 eV, has (0/−1) at 0.29 eV. That puts (0/−1) 0.91 eV below HSE06's conduction-band bottom.", "At a charge of −1, it has 2 Ge at 2.55 Å and 2 Se at 2.57 Å, where Ga had 2 Ge at 2.42 Å and 2 Se at 2.56 Å, and lies 0.3 Å off the site. At a charge of 0, with one unpaired electron and 51% of the atoms' spin on two Ge, it has 2 Se at 2.57 Å and 2 Ge at 2.57 to 2.65 Å, where Ga had 2 Ge at 2.42 Å and 2 Se at 2.56 Å, and lies 0.3 Å off the site. At a charge of +1, it has 2 Se at 2.56 Å and 2 Ge at 2.59 to 2.78 Å, where Ga had 2 Ge at 2.42 Å and 2 Se at 2.56 Å, and lies 0.3 Å off the site.", "At a charge of +1 and 0 a carrier has a wide orbital, which in so small a cell gains up to 0.15 eV too much by exchange with itself, so it may be bound that much less.", "The remaining notes are on the crystal's structure and ground state.", "At its size, the gap in r²SCAN is typically 20 to 40% too narrow, by our tests, and can be under half the real one."]}, "run_times": {"this_property": ["Our DFT code, r²SCAN DFPT permittivity and Born charges with their ground state (8 atoms, 147 k-points, further k-points of its own for the field's response): 59 s on 16 vCPUs (AMD EPYC).", "Our DFT code, RPA@r²SCAN dielectric matrix at one q-point with its ground state (8 atoms, 4 k-points, 793 empty bands, 150 eV screening cutoff): 16 s on 16 vCPUs (AMD EPYC).", "Our DFT code, DD-RSH-CAM single point (8 atoms, 75 k-points): 42 s on 16 vCPUs (AMD EPYC).", "Our DFT code, DD-RSH-CAM's screened stand-in single point with band energies (8 atoms, 75 k-points, bands at 1 k-point): 53 s on 16 vCPUs (AMD EPYC).", "Our DFT code, r²SCAN single point (8 atoms, 75 k-points): 15 s on 4 vCPUs (Intel Xeon).", "Our DFT code, HSE06 single point with band energies (8 atoms, 75 k-points, bands at 1 k-point): 26 s on 16 vCPUs (AMD EPYC).", "Our DFT code, r²SCAN single point with band energies (8 atoms, 5×5×5 k-mesh, bands at 4 k-points): 10 s on 4 vCPUs (AMD EPYC).", "Our DFT code, r²SCAN DFPT Γ-point phonons, permittivity and Born charges with their ground state (8 atoms, 147 k-points, further k-points of its own for the field's response): 79 s on 16 vCPUs (AMD EPYC).", "pydefect, finite-size charge corrections, 8 runs: 2 to 3 s each on 4 vCPUs, summing to 22 s.", "Its runs, timed or not, include those on the perfect crystal, and the semilocal search for the defect's structures."]}}